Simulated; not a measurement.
{"formula": "Na3Sm2TmSe6", "space_group": "C2/m", "property": "refractive index and optical absorption", "method": {"name": "r²SCAN+rVV10 by independent particles, moved to HSE06's gap, without excitons, local fields, phonons or spin–orbit coupling", "program": "our DFT code", "known_error": "We have no test with 4f electrons held in the core, and in our tests on 54 other crystals with direct gaps over 1.2 eV, it missed the refractive index measured below the gap by 3% on average."}, "notes": ["The 4f electrons of Sm and Tm are held in the core, so every transition from or to them is missing, and the real crystal can absorb light below these onsets.", "The onsets share the error of HSE06's gap. In our tests on six semiconductors with 4f electrons in the core, HSE06's gap was narrower than the measured one, mostly an edge of absorption, by 0.35 eV on average and by up to 0.6.", "Coordinates of k are in the reciprocal axes of the conventional cell.", "The remaining notes are on the crystal's structure and ground state.", "Sm and Tm are calculated as trivalent, with their 4f electrons held in the core, so those moments and levels are left out. Their PAW files are pslibrary's, regenerated with an added f projector that was set by agreement with VASP.", "Sm's empty 4f level may really lie below the conduction band, and narrow the gap. Tm's empty 4f level may really lie below the conduction band, and narrow the gap.", "The gap in r²SCAN+rVV10 is usually too narrow, unless a real 4f level lies inside it."], "structure": {"cell": {"a": 7.177, "b": 12.431, "c": 7.275, "beta": 109.22}, "sites": [["Na", "2a", 0, 0, 0], ["Na", "4g", 0, 0.3318, 0], ["Sm", "4h", 0, 0.1664, 0.5], ["Tm", "2d", 0, 0.5, 0.5], ["Se", "4i", 0.2534, 0, 0.7345], ["Se", "8j", 0.2408, 0.3374, 0.7349]], "relaxed_in": "r²SCAN+rVV10", "starting_structure": "a calculated one from the Alexandria database"}, "values": {"refractive_index_at_long_wavelengths": 2.38, "electronic_permittivity": 5.66, "refractive_index_at_589_nm": 2.54, "refractive_index_at_589_nm_by_polarisation": {"perpendicular to the ab plane": 2.42, "along b": 2.6, "along a": 2.6}, "birefringence_at_long_wavelengths": 0.137, "birefringence_at_589_nm": 0.186, "abbe_number": 11, "onset_of_direct_absorption_at_1_per_μm_eV": 3.46, "onset_above_band_gap_eV": 0.88, "onset_of_direct_absorption_at_10_per_μm_eV": 3.55, "direct_absorption_at_589_nm_per_μm": 0, "efficiency_of_an_ideal_solar_cell_0.5_μm_thick_by_direct_absorption_percent": 1.2}, "ground_state": {"method": "r²SCAN+rVV10", "program": "our DFT code", "energy_above_hull_meV_per_atom": 3, "magnetic_order_without_4f_moments": "none"}, "notes_on_the_results": {"notes": ["Every transition is moved up by 0.49 eV, which makes the least direct gap 3.05 eV, as in HSE06. The band gap in HSE06 is 2.58 eV, and without phonons nothing is absorbed between the two.", "The transition across r²SCAN+rVV10's least direct gap, at the zone-boundary point k = (0.5, 0.5, −0.5), is forbidden or nearly so: its Kane energy 2|p|²/m is under 0.01 eV. The first transition at that point whose mean Kane energy is 1 eV or more lies 0.44 eV higher.", "Direct absorption that is under 1 per μm, but can still matter in a thick piece, begins at the least direct gap of 3.05 eV.", "The polarisations' onsets lie close together: their spread, from where one reaches 1 per μm to where all do, is 0.05 eV.", "Up to 10 eV, the mean ε₂, smoothed by 0.1 eV, has peaks of 11 at 4.0 eV and 10 at 6.6 eV.", "Sunlight (AM1.5G) offers 5.3 mA/cm² above the band gap of 2.58 eV, of which a film 500 nm thick on a mirror, with no reflection at its front, absorbs 0.6 by direct transitions. With only the radiative loss of a perfect absorber with that gap, a film's efficiency would be 1.2%. With so indirect a gap a real film also absorbs with a phonon's help, as silicon does, and could be far more efficient."]}, "run_times": {"this_property": ["Our DFT code, HSE06 single point with band energies (12 atoms, 36 k-points, bands at 4 k-points): 3.4 min on 16 vCPUs (Intel Xeon).", "Our DFT code, r²SCAN+rVV10 single point with independent-particle optics (12 atoms, 4×4×4 k-mesh, 149 bands, k·p interpolation between the k-points): 2.0 min on 4 vCPUs (Intel Xeon).", "Our DFT code, r²SCAN+rVV10 single point with independent-particle optics (12 atoms, 4×4×4 k-mesh, 1 k-point for the optics, 40 empty bands): 49 s on 4 vCPUs (Intel Xeon).", "Together these used 65 vCPU-minutes."]}}